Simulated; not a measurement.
{"step": "AlH2I* → AlHI* + H*", "face": "Al₃Ti(110)", "about": "Part of a network of reactions for the thermal atomic layer deposition of Al3Ti on itself. The slab was cut from the crystal at rev-vdW-DF2's lattice (a = 3.833, c = 8.610 Å), and is 8.1 Å thick, with its lowest 57% of atoms held and Al outermost. In rev-vdW-DF2 it had the lowest surface energy of 23 endings of 9 low-index faces that aren't polar, each in its smallest cell, at chemical potentials midway between those of the film's equilibria with its two neighbouring solids. In rev-vdW-DF2's tests of this slab with Cl, CO and an adatom, a finer k-mesh than the energies' moved an energy of adsorption by up to 0.03 eV (1.9%), a wider cell (where the site was the same) by 0.007 eV (0.5%), and more held layers by 0.07 eV (4.5%), where the percentages are of those energies' mean size.", "method": "Plane-wave PAW DFT in our DFT code. rev-vdW-DF2 made the structures and vibrations, from starts that learned potentials proposed, and r²SCAN+rVV10, optB88-vdW and RPBE are single points on those structures. optB88-vdW is close kin to rev-vdW-DF2, so their agreement shows little, and RPBE has no dispersion, so it binds large fragments too weakly. A star marks what is adsorbed. Each fragment is alone in its cell on a clean face, where a film that grows is crowded and rough. Energies are electronic, with no zero-point energy unless they say so. The slab is Al66Ti18, with its lowest 48 atoms held, in a cell of 1.40 nm² by 25 Å, with a dipole correction. Its k-mesh is 2×2 shifted for structures and 3×3 shifted for energies, which are extrapolated from a Gaussian smearing of 0.2 eV. Each energy had a search for lower electronic states. rev-vdW-DF2's also tested for a magnet, and the other methods have spin only where it found one. Wavenumbers are with the slab held still, so by the reduced mass the stretch of a bond to one of its atoms is too low, by up to about half where that atom is much the lighter. Reactants and products are each at their lowest found, and apart, from runs that aren't among those timed here. Free molecules and solids were relaxed in rev-vdW-DF2 too, in cells and meshes of their own, and each method has one cutoff for them and the slab. Atoms count as bonded within 1.22 times the sum of their covalent radii plus 0.1 Å, and hollows of different stacking aren't told apart.", "search": "The learned potential PET-MAD began 18 scans and 40 guesses with the bonds half made, and refined the lowest, which it also tried at 24 other places. Another learned potential climbed from 32 copies of the lowest tops. DFT tried 4 of the lowest paths, and a lower one may exist. Moves between sites and conformers are taken to be faster than the step. One calculator jumped between all these structures, which is the likely cause of any warning on its trajectory's energy.", "known_errors": ["Against 15 barriers of small molecules on Ru, Rh, Ir and NiAl, derived from measurements (three are those of functionals that match molecular beams, one of them RPBE), the mean absolute error was 0.41 eV (46% of the mean size) in rev-vdW-DF2, 0.50 (55%) in r²SCAN+rVV10, 0.35 (39%) in optB88-vdW and 0.16 (18%) in RPBE. On average rev-vdW-DF2 put the 7 from the gas 0.56 eV (77%) too low, the 5 splittings on the surface 0.29 eV (31%) too low and the 3 recombinations 0.28 eV (22%) too high. In rev-vdW-DF2, 29 differences between them of over 0.2 eV (0.87 on average) were 58% off, and 86% had the right sign. So rev-vdW-DF2 missed our pass mark (0.2 eV and 25%, with differences under 50% off and 85% right in sign). RPBE met it. Trends between faces are barely tested. No measured case had a halogen, a precursor or a large ligand, or was on Mo or a silicide.", "In all 26 whole reactions that were checked against tabulated enthalpies (of metal halides, carbonyls and RuO₄), all four methods put the way from the gaseous precursor to the film too far uphill, by a mean 1.6 to 1.9 eV a molecule (47% to 57% of the mean size). Their spread doesn't show this error, and how it's shared among the steps is unknown.", "A random 162 steps were searched again on PET-MAD alone, about three times as hard and from another seed. In rev-vdW-DF2 its top was over 0.1 eV lower (about 14% of a typical barrier) in 24, and that much higher in 11. Only 10 of the lower ones were converged saddles that lead to the products, and those were at most 0.5 eV lower.", "As a test of the program alone, VASP made r²SCAN+rVV10 single points on the same structures for 1099 steps of smaller fragments without spin. Its barriers differed from our DFT code's by a mean 0.004 eV (0.6% of their mean size), and by at most 0.03."], "outcome": "The top is a saddle that was converged on DFT's forces, with a negative curvature along its mode. DFT relaxations from its two sides gave the structures before and after it. Those could stop at 0.05 eV/Å, so either may be a shelf and no true minimum.", "top_above_the_reactants_eV": {"r²SCAN+rVV10": 0.43, "optB88-vdW": 0.43, "RPBE": 0.39}, "top_above_the_free_molecule_eV": {"rev-vdW-DF2": -1.64, "r²SCAN+rVV10": -1.85, "optB88-vdW": -1.57, "RPBE": -1.1, "range": "0.75 eV, 49% of their mean size (0.28 eV without RPBE)", "signs": "agree"}, "reaction_energy_eV": {"rev-vdW-DF2": 0.06, "r²SCAN+rVV10": 0.05, "optB88-vdW": 0.08, "RPBE": 0.09, "range": "0.04 eV, of values near zero (0.03 eV without RPBE)", "signs": "agree"}, "rates": {"about": "By transition-state theory, at kT/h over the highest in free energy of the top and the two sides, with no tunnelling, diffusion or count of equivalent paths. Where two fragments meet, a constant is per site, and is to be multiplied by both coverages. The adsorbate's atoms vibrate harmonically on a rigid slab, with imaginary modes and those under 50 cm⁻¹ raised to that, which understates the entropy of what is loosely bound.", "°C": [200, 300, 400], "forward": {"rev-vdW-DF2_zero_point_change_to_the_top_eV": -0.07, "rev-vdW-DF2_prefactor_over_the_top_at_300_°C_per_s": "1.7e+13", "log10_rate_constant_per_s": {"rev-vdW-DF2": [9.4, 10.2, 10.7], "r²SCAN+rVV10": [9.3, 10.0, 10.6], "optB88-vdW": [9.4, 10.1, 10.6], "RPBE": [9.7, 10.4, 10.9], "range": [0.4, 0.4, 0.3], "range_without_RPBE": [0.1, 0.2, 0.1]}}, "backward": {"rev-vdW-DF2_zero_point_change_to_the_top_eV": -0.05, "rev-vdW-DF2_prefactor_over_the_top_at_300_°C_per_s": "1.3e+13", "log10_rate_constant_per_s": {"rev-vdW-DF2": [9.7, 10.4, 10.9], "r²SCAN+rVV10": [9.6, 10.3, 10.7], "optB88-vdW": [9.9, 10.6, 11.0], "RPBE": [10.4, 10.9, 11.3], "range": [0.8, 0.6, 0.6], "range_without_RPBE": [0.3, 0.3, 0.3]}}, "from_the_gas": {"about": "Of an ideal gas that is trapped at every collision, and then either leaves or takes this step, on 15 sites a nm².", "collisions_per_site_and_s_at_10_Pa": [6500.0, 5900.0, 5400.0], "log10_chance_per_collision": {"rev-vdW-DF2": [0.0, 0.0, 0.0], "r²SCAN+rVV10": [0.0, 0.0, 0.0], "optB88-vdW": [0.0, 0.0, 0.0], "RPBE": [0.0, 0.0, 0.0], "range": [0.0, 0.0, 0.0], "range_without_RPBE": [0.0, 0.0, 0.0]}}}, "in_rev-vdW-DF2": {"apart": {"AlH2I*": "Al to 4 Al and 1 Ti; H to 1 Al (×2)", "AlHI*": "Al to 4 Al and 1 Ti; H to 1 Al", "H*": "H to 2 Al and 1 Ti"}, "along_the_path": {"before": {"eV_against_the_top_on_the_structures_mesh": -0.4, "parting_Al1–H2_Å": 1.79, "bonded": "Al to 4 Al and 1 Ti; H to 1 Al (×2)"}, "top": {"eV_against_the_top_on_the_structures_mesh": 0.0, "parting_Al1–H2_Å": 2.72, "bonded": "Al to 4 Al and 1 Ti; H to 1 Al (×2)"}, "after": {"eV_against_the_top_on_the_structures_mesh": -0.09, "parting_Al1–H2_Å": 3.33, "bonded": "Al to 4 Al and 1 Ti; H to 2 Al; H to 1 Al"}}, "at_the_top": {"bonds_to_the_slab_Å": {"Al1–Ti(s)": [2.62], "Al1–Al(s)": [2.63, 2.8, 2.92, 3.1], "H2–Al(s)": [1.7], "H3–Al(s)": [1.79]}, "own_bonds_Å": {"Al1–H3": 1.78, "Al1–I4": 2.54}, "bader_charge_e": -1.41, "bader_charges_e": {"Al1": 0.89, "H2": -0.75, "H3": -0.85, "I4": -0.7}, "work_function_eV": {"clean": 4.3, "with_it": 4.64}, "d_band_centre_of_the_bonded_atoms_when_clean_eV": 1.23, "largest_move_of_a_slab_atom_Å": 0.14, "wavenumbers_cm-1": "496i 19 21 80 150 232 369 406 502 1053 1228 1412", "structure_Å": "Al1 0.00 0.00 1.26; H2 -2.01 -1.82 1.39; H3 -1.11 1.31 1.73; I4 1.20 -0.60 3.42; Ti(s) 0.31 -0.13 -1.34; Al(s) -1.07 -2.29 0.05; Al(s) 1.65 2.02 -0.05; Al(s) 1.68 -2.28 -0.01; Al(s) -1.15 2.08 0.12"}}, "notes": ["No barrier was sought between the gas and its adsorbed state."], "run_times": ["a search for a fragment's poses with the learned potential PET-MAD (88 atoms): 137 s on 16 vCPUs (AMD EPYC).", "a search for a step's saddles with the learned potential PET-MAD (88 atoms): 776 s on 16 vCPUs (AMD EPYC).", "rev-vdW-DF2 search for a saddle and its ends in our DFT code, with the learned potential PET-MAD choosing the steps, 2 runs (88 atoms): 409 to 614 s each on 16 vCPUs (AMD EPYC, Intel Xeon).", "rev-vdW-DF2 relaxation of a slab in our DFT code (84 atoms): 22 s on 16 vCPUs (AMD EPYC).", "rev-vdW-DF2 single point on a slab in our DFT code, with a search for lower electronic states, 3 runs (84 to 88 atoms): 16 to 560 s each on 16 vCPUs (AMD EPYC, Intel Xeon).", "r²SCAN+rVV10 single point on a slab in our DFT code, with a search for lower electronic states, 2 runs (84 to 88 atoms): 87 to 90 s each on 16 vCPUs (AMD EPYC).", "optB88-vdW single point on a slab in our DFT code, with a search for lower electronic states, 2 runs (84 to 88 atoms): 23 to 47 s each on 16 vCPUs (AMD EPYC).", "RPBE single point on a slab in our DFT code, with a search for lower electronic states, 2 runs (84 to 88 atoms): 21 to 26 s each on 16 vCPUs (AMD EPYC).", "searches for saddles and their ends with a learned potential, and not DFT (88 atoms): 19 s on one shared H100.", "rev-vdW-DF2 force constants of an adsorbate by finite differences in our DFT code (88 atoms): 908 s on 16 vCPUs (Intel Xeon)."]}